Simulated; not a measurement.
{"formula": "YInTeSe", "space_group": "R3m", "property": "band gap", "method": {"name": "HSE06, without phonons or spin–orbit coupling, but for the values that name the coupling", "program": "dft"}, "notes": ["The change that spin–orbit coupling makes to the gap is from HSE06 made self-consistent with it.", "In our tests on 16 gaps under 4 eV, HSE06 with the coupling was 0.2 eV narrower than measured on average, and it can be 1 eV narrower in an ionic crystal.", "Coordinates of k are in the reciprocal axes of the conventional cell."], "values": {"band_gap_eV": 0.84, "gap_type": "indirect", "valence_top_at": "zone-boundary point k = (0, 0, 1.5)", "conduction_bottom_at": "zone-boundary point k = (0, 0.5, 1)", "least_direct_gap_eV": 2.1, "least_direct_gap_at": "zone-boundary point k = (0, 0, 1.5)", "band_gap_with_spin_orbit_eV": 0.77, "least_direct_gap_with_spin_orbit_eV": 2.02}, "structure": {"cell": {"a": 4.239, "c": 23.971}, "sites": [["Y", "3a", 0, 0, 0], ["In", "3a", 0, 0, 0.1639], ["Te", "3a", 0, 0, 0.5862], ["Se", "3a", 0, 0, 0.3932]], "relaxed_in": "r²SCAN+rVV10", "starting_structure": "a calculated one from the Alexandria database"}, "ground_state": {"method": "r²SCAN+rVV10", "program": "dft", "energy_above_hull_meV_per_atom": 79, "band_gap_eV": 0.59, "band_gap_with_spin_orbit_eV": 0.52, "magnetic_order": "none"}, "notes_on_the_results": {"on_the_method": {"known_error": "In our tests on 27 semiconductors to which it gave under 1 eV, HSE06 missed the measured gap by 0.2 eV on average."}}, "run_times": {"this_property": ["HSE06 single point with band energies (4 atoms, 196 k-points, bands at 2 k-points): 32 s on 16 vCPUs (AMD EPYC).", "HSE06 single point (4 atoms, 32 k-points): 9 s on 16 vCPUs (AMD EPYC).", "HSE06+SOC single point (4 atoms, 32 k-points): 27 s on 16 vCPUs (AMD EPYC).", "Together these used 18 vCPU-minutes."]}}